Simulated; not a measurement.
{"material": "R-3m As(0001) on Cmcm Fe₃Al₂Si₄(010)", "family": "joints between two conductors", "design": {"substrate": "Fe3Al2Si4", "film": "As", "fit": 1}, "method": "One abrupt interface between two stoichiometric slabs in vacuum, at 0 K, with the film strained to the substrate. Indices are on the axes of each space group's standard setting. Each crystal was relaxed beforehand in r²SCAN+rVV10 in VASP. The learned potential PET-MAD ranked its faces and endings, and with D3 chose the arrangement, and but for magnetic metals and some other magnets set the film's thinning and inner displacements and each slab's far face, which DFT holds as they are. r²SCAN+rVV10 in our DFT code (PAW, 480 eV, dipole correction) relaxed up to 6 Å on each side of the interface, and the same atoms of each slab alone, for up to three pairs of endings. The values are those of the pair with the highest work of separation less the cost of its two cuts, which is the potential's less what the bare slabs gain in DFT.", "check_against_measurements": {"summary": "The works were compared with published values for 30 pairs. The 6 pairs of solid elements, whose values rest on estimated surface energies, were 0.27 J/m² off (root mean square), but the 24 of a metal on a carbide, nitride or boride, mostly measured as liquid drops and then raised by 28% (the median by which the solid metals' calculated surface energies exceed their liquids' measured surface tensions), were 1.3 J/m² too high on average, and their differences hardly beat predicting none (1.15 against 1.26 J/m²). The work functions of 41 faces, nearly all of elements, were 0.31 eV off, and 0.11 eV too low on average. Works between other compounds, and the distance, are unchecked. About a fifth of the library was added after this comparison: most of its magnets, ordered alloys and semimetals, every crystal of over 24 atoms, and those with Pr, Nd or a noble gas.", "properties": {"work of separation": {"bar": "missed, with an error in a change of 1.18 J/m², against a bar of 0.45 and 1.44 for predicting no change", "least_change_taken_as_resolved": "1.45 J/m²"}, "contact potential": {"bar": "missed, with an error in a change of 0.41 eV, against a bar of 0.30 and 0.82 for predicting no change", "least_change_taken_as_resolved": "0.45 eV"}}}, "warnings": ["Nothing tests how far the two crystals would react in time, or whether this interface could be grown. Other faces, endings or oxygen contents can give very different values."], "caution": "Some of these results are doubtful; see the notes after them.", "substrate": {"formula": "Fe3Al2Si4", "space_group": "Cmcm", "lattice_lengths_A": [3.621, 12.104, 9.961], "face": "(010)", "cells_in_the_ending": 1, "outer_planes_before_relaxing": "Al₂, Fe₃ at 1.1 Å, Si₂ at 1.5 Å, Si₂ at 2.3 Å", "on_the_relaxed_bare_face": "each element's outermost atom lies at a depth of 0.0 Å for Al, 1.0 Å for Fe and 1.4 Å for Si", "bare_work_function_eV": 4.08}, "film": {"formula": "As", "space_group": "R-3m", "lattice_lengths_A": [3.765, 3.765, 10.711], "face": "(0001)", "cells_in_the_ending": 1, "outer_planes_before_relaxing": "As, As at 1.3 Å", "note": "The lattice lengths are the unstrained crystal's, and the bare levels the strained film's.", "bare_work_function_eV": 4.46}, "fit": "6 cells of As(0001) on 2 of Fe₃Al₂Si₄(010), with [1-210] along [100], in 72.1 Å² and 120 atoms; the film is strained by +1.8% and −3.8% in the plane and +2.5% along its normal", "values": {"work_of_separation_J_per_m2": 1.96, "shortest_distance_across_A": 2.3, "contact_potential_eV": 0.38}, "standard_errors": {}, "definitions": {"work_of_separation_J_per_m2": "The energy to part the interface into two relaxed slabs, with the film still strained.", "shortest_distance_across_A": "The shortest distance between an atom of the substrate and one of the film.", "contact_potential_eV": "The film's work function less the substrate's, on the bare faces that join."}, "search": ["the learned potential PET-MAD, with D3's dispersion, relaxed 30 placings of 3 pairs of endings, and has a work of separation of 1.96 J/m² for this one", "Fe₃Al₂Si₄ ends, before relaxing and in one cell of its face, in Al₂, Fe₃ at 1.1 Å, Si₂ at 1.5 Å, Si₂ at 2.3 Å", "As ends, before relaxing and in one cell of its face, in As, As at 1.3 Å"], "other_endings": ["in the same DFT with Fe₃Al₂Si₄ ending in Al₂Si, Fe₃ at 1.2 Å, Si₂ at 1.6 Å, Si₂ at 2.5 Å, which ranks 0.60 J/m² behind: contact potential +0.53 eV and work of separation 1.22 J/m², with a bare work function of 3.93 eV for Fe₃Al₂Si₄ and As–Fe nearest across (its joined cell's furthest atom, of As, moved 2.27 Å; less sure, for a rearranged joined cell and the start of a reaction or of mixing)"], "bonding": "shortest distance across 2.30 Å (As–Fe, the film's atom first); contacts within 1.17 times their covalent radii and 0.7 Å of both atoms' shortest: As–Fe 5.5 per nm² at 2.30–2.32 Å, As–Al 5.5 per nm² at 2.52–2.53 Å", "structure": {"cell_A": [[3.621, 0.0, 0.0], [0.0, 19.923, 0.0], [0.0, 0.0, 40.32]], "symbols": "Si Si Al Al Fe Fe Fe Si Si Si Si Si Si Fe Fe Fe Al Al Si Si Al Al Fe Fe Fe Si Si Si Si Si Si Fe Fe Fe Al Al Si Si Al Al Fe Fe Fe Si Si Si Si Si Si Fe Fe Fe Al Al Si Si Al Al Fe Fe Fe Si Si Si Si Si Si Fe Fe Fe Al Al As As As As As As As As As As As As As As As As As As As As As As As As As As As As As As As As As As As As As As As As As As As As As As As As", "substrate_atoms": 72, "positions_from_the_learned_potential_A": [[0.0, 2.49, 6.68], [3.62, 7.47, 7.84], [1.81, 1.03, 7.8], [1.81, 3.95, 7.81], [3.62, 2.49, 9.01], [1.81, 6.25, 9.06], [1.81, 8.69, 9.05], [3.62, 4.84, 9.36], [3.62, 0.15, 9.36], [3.62, 7.47, 10.15], [1.81, 2.49, 10.32], [1.81, 5.11, 11.06], [1.81, 9.83, 11.06], [3.62, 3.73, 11.43], [3.62, 1.25, 11.43], [1.81, 7.47, 11.48], [0.0, 8.87, 12.54], [0.0, 6.07, 12.54], [1.81, 2.49, 12.68], [1.81, 7.47, 13.77], [0.02, 1.1, 13.92], [0.02, 3.88, 13.93], [1.84, 2.48, 15.01], [0.02, 6.22, 15.02], [3.61, 8.7, 15.01], [1.84, 4.84, 15.4], [1.83, 0.11, 15.37], [1.83, 7.44, 16.11], [0.05, 2.48, 16.54], [0.07, 5.12, 17.16], [3.59, 9.81, 17.1], [1.88, 3.72, 17.4], [1.86, 1.22, 17.37], [0.02, 7.47, 17.41], [1.76, 8.85, 18.53], [1.93, 6.08, 18.67], [0.0, 12.45, 6.68], [3.62, 17.43, 7.84], [1.81, 10.99, 7.8], [1.81, 13.91, 7.81], [3.62, 12.45, 9.01], [1.81, 16.21, 9.06], [1.81, 18.66, 9.05], [3.62, 14.8, 9.36], [3.62, 10.11, 9.36], [3.62, 17.44, 10.15], [1.81, 12.45, 10.32], [1.81, 15.07, 11.06], [1.81, 19.79, 11.06], [3.62, 13.69, 11.43], [3.62, 11.21, 11.43], [1.81, 17.43, 11.48], [0.0, 18.83, 12.54], [0.0, 16.03, 12.54], [1.81, 12.45, 12.68], [1.81, 17.43, 13.77], [3.61, 11.06, 13.92], [3.6, 13.85, 13.93], [1.79, 12.44, 15.01], [3.6, 16.18, 15.02], [0.01, 18.66, 15.01], [1.78, 14.8, 15.4], [1.79, 10.07, 15.37], [1.8, 17.4, 16.11], [3.58, 12.44, 16.53], [3.56, 15.08, 17.16], [0.04, 19.77, 17.1], [1.75, 13.68, 17.4], [1.76, 11.18, 17.37], [3.61, 17.43, 17.41], [1.87, 18.81, 18.53], [1.7, 16.04, 18.67], [2.73, 17.37, 33.64], [0.92, 16.24, 32.33], [2.72, 14.96, 29.7], [2.73, 17.15, 28.4], [0.91, 16.05, 26.04], [2.73, 14.91, 24.72], [2.9, 16.89, 22.12], [1.14, 15.6, 21.09], [0.92, 14.05, 33.64], [2.73, 12.92, 32.33], [0.91, 11.64, 29.7], [0.92, 13.83, 28.4], [2.72, 12.73, 26.04], [0.93, 11.61, 24.73], [3.39, 12.58, 20.98], [1.63, 12.39, 19.33], [2.73, 10.73, 33.64], [0.92, 9.6, 32.33], [2.72, 8.32, 29.7], [2.73, 10.51, 28.4], [0.91, 9.41, 26.04], [2.71, 8.28, 24.74], [3.09, 10.33, 22.05], [1.24, 9.07, 20.95], [0.92, 7.41, 33.64], [2.73, 6.28, 32.33], [0.91, 5.0, 29.7], [0.92, 7.19, 28.4], [2.72, 6.09, 26.04], [0.91, 4.95, 24.73], [0.74, 6.92, 22.12], [2.49, 5.63, 21.08], [2.73, 4.09, 33.64], [0.92, 2.96, 32.33], [2.72, 1.68, 29.7], [2.73, 3.87, 28.4], [0.91, 2.77, 26.04], [2.71, 1.65, 24.74], [0.22, 2.61, 20.98], [1.99, 2.43, 19.33], [0.92, 0.77, 33.64], [2.73, 19.56, 32.33], [0.91, 18.28, 29.7], [0.92, 0.55, 28.4], [2.72, 19.37, 26.04], [0.93, 18.24, 24.74], [0.55, 0.37, 22.05], [2.4, 19.04, 20.95]], "relaxed_positions_A": [[0.0, 2.49, 6.68], [3.62, 7.47, 7.84], [1.81, 1.03, 7.8], [1.81, 3.95, 7.81], [3.62, 2.49, 9.01], [1.81, 6.25, 9.06], [1.81, 8.69, 9.05], [3.62, 4.84, 9.36], [3.62, 0.15, 9.36], [3.62, 7.47, 10.15], [1.81, 2.49, 10.32], [1.81, 5.11, 11.06], [1.81, 9.83, 11.06], [3.62, 3.73, 11.43], [3.62, 1.25, 11.43], [1.81, 7.47, 11.48], [0.0, 8.87, 12.54], [0.0, 6.07, 12.54], [1.81, 2.49, 12.68], [1.81, 7.47, 13.78], [0.02, 1.1, 13.96], [0.02, 3.89, 13.97], [1.84, 2.49, 15.05], [0.02, 6.22, 15.06], [3.61, 8.71, 15.04], [1.84, 4.84, 15.46], [1.83, 0.12, 15.42], [1.82, 7.45, 16.12], [0.05, 2.49, 16.61], [0.07, 5.13, 17.2], [3.58, 9.82, 17.14], [1.88, 3.72, 17.43], [1.87, 1.23, 17.4], [0.01, 7.48, 17.44], [1.75, 8.86, 18.58], [1.92, 6.1, 18.71], [0.0, 12.45, 6.68], [3.62, 17.43, 7.84], [1.81, 10.99, 7.8], [1.81, 13.91, 7.81], [3.62, 12.45, 9.01], [1.81, 16.21, 9.06], [1.81, 18.66, 9.05], [3.62, 14.8, 9.36], [3.62, 10.11, 9.36], [3.62, 17.44, 10.15], [1.81, 12.45, 10.32], [1.81, 15.07, 11.06], [1.81, 19.79, 11.06], [3.62, 13.69, 11.43], [3.62, 11.21, 11.43], [1.81, 17.43, 11.48], [0.0, 18.83, 12.54], [0.0, 16.03, 12.54], [1.81, 12.45, 12.68], [1.81, 17.43, 13.78], [3.6, 11.06, 13.96], [3.6, 13.85, 13.97], [1.78, 12.45, 15.05], [3.6, 16.18, 15.06], [0.02, 18.67, 15.04], [1.78, 14.8, 15.46], [1.79, 10.08, 15.42], [1.8, 17.41, 16.12], [3.57, 12.45, 16.61], [3.56, 15.09, 17.2], [0.05, 19.78, 17.14], [1.74, 13.68, 17.43], [1.76, 11.19, 17.4], [3.61, 17.44, 17.44], [1.88, 18.82, 18.58], [1.7, 16.06, 18.71], [2.73, 17.37, 33.54], [0.92, 16.25, 32.23], [2.72, 14.96, 29.6], [2.72, 17.15, 28.3], [0.91, 16.05, 25.94], [2.72, 14.92, 24.62], [2.9, 16.85, 22.19], [1.14, 15.57, 21.12], [0.92, 14.05, 33.54], [2.73, 12.92, 32.23], [0.91, 11.64, 29.6], [0.91, 13.83, 28.3], [2.72, 12.73, 25.94], [0.92, 11.6, 24.65], [3.38, 12.6, 21.02], [1.61, 12.39, 19.35], [2.73, 10.73, 33.54], [0.92, 9.6, 32.23], [2.72, 8.32, 29.6], [2.72, 10.51, 28.3], [0.91, 9.41, 25.94], [2.72, 8.28, 24.63], [3.06, 10.34, 22.13], [1.21, 9.08, 21.03], [0.92, 7.41, 33.54], [2.73, 6.28, 32.23], [0.91, 5.0, 29.6], [0.91, 7.19, 28.3], [2.72, 6.09, 25.94], [0.91, 4.96, 24.62], [0.73, 6.89, 22.19], [2.49, 5.6, 21.12], [2.73, 4.09, 33.54], [0.92, 2.96, 32.23], [2.72, 1.68, 29.6], [2.72, 3.87, 28.3], [0.91, 2.77, 25.94], [2.71, 1.64, 24.65], [0.25, 2.64, 21.02], [2.01, 2.43, 19.35], [0.92, 0.77, 33.54], [2.73, 19.57, 32.23], [0.91, 18.28, 29.6], [0.91, 0.55, 28.3], [2.72, 19.37, 25.94], [0.92, 18.24, 24.63], [0.57, 0.38, 22.13], [2.42, 19.04, 21.03]], "largest_force_eV_per_A": 0.02}, "notes_on_the_results": {"warnings": ["As has few states at its Fermi level, which its faces, strain or doping can therefore move, and it's calculated without spin–orbit coupling.", "The joined cell has rearranged, moving an atom of As in As by 2.1 Å, and another search could end elsewhere."]}, "run_times": ["structure search with the learned potential PET-MAD and D3 (120 atoms): 243 s on 16 vCPUs (Intel Xeon).", "r²SCAN+rVV10 relaxation of a slab in our DFT code, 6 runs (48 to 120 atoms): 127 to 2,207 s each on 16 vCPUs (Intel Xeon).", "r²SCAN+rVV10 single point of a slab in our DFT code, 2 runs (120 atoms): 399 to 602 s each on 60 vCPUs (Intel Xeon).", "r²SCAN+rVV10 single point of a slab in our DFT code, 3 runs (48 to 72 atoms): 279 to 349 s each on 16 vCPUs (Intel Xeon)."]}